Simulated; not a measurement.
{"formula": "CuMnP2O7", "space_group": "C2", "property": "relaxed structure and formation energy", "method": {"name": "r²SCAN+U (U = 1.7 eV on Mn)", "program": "dft", "known_error": "On oxides and halides with a U in our tests, it missed measured formation enthalpies by 0.03 eV per atom and volumes by 1% on average. Its competing phases and elements may have used any of our builds. Put on one zero, their energies agreed within 0.13 meV per atom in nine of ten, but about one magnetic run in fifty ended in another state."}, "notes": ["The hull is built from a list of measured and predicted phases of these elements, in the same method. Most of those were relaxed by a learned potential and then loosely by DFT, which in a few left the potential's cell as it was.", "The energies of the metals with a U, and of O₂, F₂ and Cl₂, each have a shift that is fitted to measured formation enthalpies.", "A label such as O1 counts that element's sites, in the structure's order.", "The formation energy is relative to fcc Cu, Mn's fitted energy, black P (measured enthalpies usually start from red P or else from white P, which lies higher) and O₂'s fitted energy.", "r²SCAN binds monovalent Cu in oxides too weakly against divalent Cu and the metal, by about 0.1 eV for each Cu atom in our test against measurement. So it makes Cu₂O unstable against CuO and Cu, though the real one is stable.", "Its gap is called direct or indirect in the zone of the magnetic cell, which is twice as large as the crystal's primitive cell and folds its bands.", "r²SCAN+U can choose the wrong magnetic order, or give one to a crystal that really has none."], "caution": "Some of these results are doubtful; see the notes after them.", "values": {"formation_energy_eV_per_atom": -2.162, "energy_above_hull_meV_per_atom": 30, "band_gap_eV": 0.5, "gap_is_direct": false, "least_direct_gap_eV": 0.55, "density_g_per_cm3": 3.95, "volume_Å3_per_atom": 11.18, "magnetic_order": "antiferromagnetic", "kind_of_order_is_decided_in_this_method": true, "net_moment_μB_per_formula_unit": 0.0, "dimensions_of_bonding": 3, "is_polar": true, "nearest_neighbours_Å": {"P–O": 1.51, "Cu–O": 1.99, "Mn–O": 2.04}, "neighbours": {"Cu": "6 O (2 at 1.99, 2 at 2.05 and 2 at 2.43 Å)", "Mn": "6 O (2 at 2.04, 2 at 2.10 and 2 at 2.45 Å)", "P": "4 O (1 at 1.51, 2 at 1.53 and 1 at 1.58 Å)", "O1": "2 P at 1.58 Å (180° apart)", "O2": "1 P at 1.53 Å, 1 Cu at 2.05 Å and 1 Mn at 2.10 Å", "O3": "1 P at 1.53 Å, 1 Cu at 1.99 Å (P–O–Cu 134°) and 1 Mn at 2.45 Å", "O4": "1 P at 1.51 Å, 1 Mn at 2.04 Å (P–O–Mn 134°) and 1 Cu at 2.43 Å"}, "shortest_distances_of_other_pairs_Å": {"Cu–Mn": 3.21}, "lowest_mixture_of_other_formulas": [{"formula": "Cu2P2O7", "space_group": "C2/c", "share_of_atoms": 0.5, "formation_energy_eV_per_atom": -1.905, "structure_is_from": "the Materials Project"}, {"formula": "Mn2P2O7", "space_group": "C2/m", "share_of_atoms": 0.5, "formation_energy_eV_per_atom": -2.459}], "energy_above_that_mixture_meV_per_atom": 20}, "structure": {"cell": {"a": 6.745, "b": 8.393, "c": 4.53, "beta": 106.49}, "sites": [["Cu", "2a", 0, 0, 0], ["Mn", "2a", 0, 0.3825, 0], ["P", "4c", 0.209, 0.6932, 0.4079], ["O", "2b", 0, 0.6932, 0.5], ["O", "4c", 0.1217, 0.1874, 0.2835], ["O", "4c", 0.2147, 0.8474, 0.2308], ["O", "4c", 0.2144, 0.5466, 0.2183]], "relaxed_in": "r²SCAN+U (U = 1.7 eV on Mn)", "before_relaxation": {"source": "a calculated one from the Open Quantum Materials Database", "space_group": "C2", "cell": {"a": 6.615, "b": 8.186, "c": 4.491, "beta": 106}, "sites": [["Cu", "2a", 0, 0, 0], ["Mn", "2a", 0, 0.3792, 0], ["P", "4c", 0.2122, 0.689, 0.4062], ["O", "2b", 0, 0.6859, 0.5], ["O", "4c", 0.1171, 0.1886, 0.2822], ["O", "4c", 0.2178, 0.8466, 0.225], ["O", "4c", 0.2197, 0.5363, 0.2194]]}}, "notes_on_the_results": {"notes": ["DFT reaches this structure both by itself and after a learned potential has taken the relaxation's first steps. No distortion of lower symmetry was looked for, except any that an order of spins or orbitals brings, so the crystal may be unstable against one.", "In a separate calculation of its elastic constants at 0 K, a strain lowered the structure's energy, so it came out mechanically unstable. These values are for it undistorted.", "Through its 6 O, Cu shares edges with 3 Mn, and corners with 6 P. Through its 6 O, Mn shares edges with 3 Cu, and corners with 6 P. Through its 4 O, P shares corners with 3 Cu, 3 Mn and 1 P (P–O–P 180°).", "The crystal lies 30 meV per atom above another structure of this formula, one built by analogy with a form of ZnMnP₂O₇, in space group P2_1/c. That structure has a formation energy of −2.191 eV per atom and 11.3 Å³ per atom, and is listed with 44 atoms in its primitive cell. On its own mesh of k-points, that structure's gap is 1.0 eV in r²SCAN+U (a full calculation may find another magnetic order, and a gap that differs by about 1 eV).", "Occupations of the d shells' natural orbitals, out of 1 for each spin, with U = 1.7 eV on Mn: Mn, majority 1.00 × 3, 0.99, 0.95 and minority 0.10, 0.06, 0.03 × 2, 0.02.", "The crystal has moments on Cu, which has no U, and in our tests on such compounds the gap in r²SCAN+U was typically a third of HSE06's."]}, "run_times": {"relaxation_and_ground_state": ["The learned potential PET-OMat, first guess at the structure, which DFT may not use (11 atoms): 9 s on 4 vCPUs (AMD EPYC).", "r²SCAN+U single point, 6 runs (11 atoms, spin-polarised): from 10 s (80 k-points) to 52 s (216 k-points, light settings) on 4 vCPUs (AMD EPYC), summing to 2.7 min.", "r²SCAN+U single point, 17 runs (spin-polarised): from 9 s (11 atoms, 252 k-points, light settings) to 52 s (22 atoms, 384 k-points) on 16 vCPUs (AMD EPYC), summing to 6.1 min.", "r²SCAN+U search for the lowest filling of the orbitals, 2 runs (11 atoms, 24 k-points, spin-polarised, light settings): 26 s each on 4 vCPUs (AMD EPYC).", "r²SCAN+U relaxation, 4 runs (spin-polarised): from 19 s (11 atoms, 144 k-points, 6 steps) to 41 s (11 atoms, 288 k-points, 10 steps) on 16 vCPUs (AMD EPYC), summing to 2.0 min.", "r²SCAN+U single point with band energies, 2 runs (22 atoms, 384 k-points, spin-polarised): 41 s (bands at 45 k-points) and 80 s (bands at 159 k-points) on 16 vCPUs (AMD EPYC).", "Together these used 2.9 vCPU-hours."]}}